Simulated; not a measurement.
{"formula": "Sr2GaSiP", "space_group": "P2_1/m", "property": "point defect", "of": {"defect": "Si on P's site"}, "method": {"name": "HSE06 supercell at one k-point, with the atoms held where r²SCAN+rVV10 left them after a search in PBEsol, and corrected for its size", "program": "VASP 6.6.1, with our DFT code for the band gap and the permittivities, and pydefect 0.10.1 for the correction"}, "notes": ["Charges from +1 to −1 were calculated, in a supercell of 50 atoms whose images lie 10.9 Å apart. There, at one mean-value k-point, away from Γ, VASP relaxed ten defect structures with PBEsol, and then, with r²SCAN+rVV10, the best at each charge that the defect held. A relaxation stops, often at its first step in the second functional, once it is predicted to gain under 4 meV more in the first or 8 meV in the second, and that gain is counted. One that runs out of steps may have up to 50 meV left. The size correction (after Kumagai and Oba) uses a static permittivity of 17 to 26 by axis."], "caution": "Some of these results are doubtful; see the notes after them.", "values": {"host_band_gap_eV": 0.44, "stable_charges": [1, 0], "further_charges_may_be_stable": true, "transition_levels": [{"charges": "+1/0", "above_valence_band_eV": 0.33, "below_conduction_band_eV": 0.11}]}, "structure": {"cell": {"a": 7.446, "b": 4.199, "c": 9.317, "beta": 107.5}, "sites": [["Sr", "2e", 0.1842, 0.25, 0.4029], ["Sr", "2e", 0.231, 0.25, 0.964], ["Ga", "2e", 0.5024, 0.25, 0.7344], ["Si", "2e", 0.68, 0.25, 0.3004], ["P", "2e", 0.823, 0.25, 0.8232]], "relaxed_in": "r²SCAN+rVV10", "starting_structure": "a calculated one from the Alexandria database"}, "ground_state": {"method": "r²SCAN+rVV10", "program": "our DFT code", "energy_above_hull_meV_per_atom": 102, "magnetic_order": "none"}, "notes_on_the_results": {"notes": ["VASP then ran HSE06 on three of the defect's structures and on the perfect cell, with the atoms held. Those are the states that were stable in r²SCAN or might become so, and the hybrid hasn't tested any other charge. The valence-band top is the perfect cell's highest level, moved by r²SCAN's step from its k-point to the true top, and the gap of 0.4 eV is HSE06's by our DFT code.", "As the Fermi level rises through the gap, the defect's charge goes from +1 to 0. (+1/0) lies 0.33 eV above the valence-band top and 0.11 eV below the conduction-band bottom. No negative state was found to be stable in the gap (though the crossing (0/−1) lies only 0.05 eV inside the conduction band).", "Counting from the valence-band top, the study from r²SCAN+rVV10's energies, in the same gap, has (+1/0) at 0.21 eV.", "At a charge of 0, with one unpaired electron and 51% of the atoms' spin on one Si, it has 1 Ga at 2.29 Å and 5 Sr at 3.02 to 3.09 Å, where P had 1 Ga at 2.28 Å and 5 Sr at 2.92 to 3.00 Å. At a charge of +1, it has 1 Ga at 2.36 Å, 1 P at 2.37 Å and 4 Sr at 3.01 to 3.34 Å, where P had 1 Ga at 2.28 Å and 5 Sr at 2.92 to 3.00 Å (of which 1 Sr is now 3.66 Å away), and lies 0.9 Å off the site, and one P atom has moved 0.9 Å towards the defect's site.", "Not every starting structure settled in the search for a distortion that traps a hole at a charge of −1, so a lower state at a charge of 0 may have been missed.", "By a count of its electrons this Si is a single acceptor, with a closed shell at a charge of −1. That misses being stable by no more than this method can err, so it may well be stable. Only the nearest neighbours are listed, so longer bonds may be left out.", "The remaining notes are on the crystal's structure and ground state.", "In r²SCAN+rVV10, a gap as narrow as this crystal's is often half the real one, or less."], "on_the_method": {"known_error": "This sort of defect wasn't checked systematically, but donors' levels deeper than 0.1 eV were 0.3 eV from measured ones on average, and anion vacancies' 0.5 eV."}}, "run_times": {"this_property": ["Our DFT code, r²SCAN single point, 2 runs (10 atoms): 6 s (36 k-points) and 14 s (144 k-points) on 4 vCPUs (AMD EPYC).", "Our DFT code, r²SCAN single point with band energies (10 atoms, 90 k-points, bands at 157 k-points): 9 s on 16 vCPUs (AMD EPYC).", "Our DFT code, r²SCAN single point with band energies, 2 runs (10 atoms): 15 s (90 k-points, bands at 35 k-points) and 36 s (72 k-points, bands at 4 k-points) on 4 vCPUs.", "Our DFT code, HSE06 single point with band energies, 4 runs (10 atoms, 70 k-points): from 1.9 min (bands at 4 k-points) to 9.0 min (bands at 8 k-points) on 16 vCPUs, summing to 18 min.", "Our DFT code, r²SCAN DFPT Γ-point phonons, permittivity and Born charges with their ground state (10 atoms, 144 k-points, further k-points of its own for the field's response): 3.4 min on 16 vCPUs (AMD EPYC).", "pydefect, finite-size charge corrections, 11 runs: 2 to 3 s each on 4 vCPUs (AMD EPYC), summing to 24 s.", "Its runs, timed or not, include those on the perfect crystal, and the semilocal search for the defect's structures."]}}